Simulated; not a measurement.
{"formula": "As2P", "space_group": "C2/m", "property": "electronic permittivity and Born charges", "method": {"name": "HSE06 perturbation theory, with the ions held, on the structure from r²SCAN+rVV10", "program": "dft", "known_error": "In our tests of HSE06 on 19 crystals without moments, the electronic permittivity was typically 2% from the measured one, and at worst 35% too low."}, "notes": ["The indices and the reflectance, at normal incidence, hold well below the gap and above the vibrations, and the polarisability is by Clausius and Mossotti's relation. A single permittivity is a mean over directions, and the single index and the reflectance follow from the mean electronic permittivity. The principal indices are listed lowest first, and the birefringence is their spread.", "Tensors have x along a and y in the plane of a and b, and a Born tensor is that of the atom at its site's listed position, with a row for each direction of the field. An element's sites are numbered in the structure's order.", "The structure's stability wasn't tested in HSE06.", "The remaining notes are on the crystal's structure and ground state.", "The gap in r²SCAN+rVV10 is typically 20 to 30% too narrow, by our tests."], "caution": "Some of these results are doubtful; see the notes after them.", "values": {"electronic_permittivity": 9.44, "refractive_index": 3.07, "principal_refractive_indices": [2.623, 3.213, 3.334], "birefringence": 0.711, "reflectance_below_the_gap": 0.259, "electronic_polarisability_Å3_per_formula_unit": 13.6, "electronic_permittivity_tensor": [[8.12, 0, 1.65], [0, 11.1, 0], [1.65, 0, 9.08]], "born_charges_e": [{"site": "As1", "mean": 0.18, "tensor": [[0.25, 0, -0.02], [0, 0.26, 0], [0.19, 0, 0.05]]}, {"site": "As2", "mean": -0.04, "tensor": [[-0.14, 0, 0.06], [0, 0.09, 0], [0.32, 0, -0.08]]}, {"site": "P", "mean": -0.14, "tensor": [[-0.1, 0, -0.05], [0, -0.35, 0], [-0.51, 0, 0.04]]}]}, "structure": {"cell": {"a": 13.554, "b": 3.495, "c": 7.327, "beta": 117.38}, "sites": [["As", "4i", 0.0669, 0, 0.4279], ["As", "4i", 0.3224, 0, 0.0627], ["P", "4i", 0.3149, 0, 0.3777]], "relaxed_in": "r²SCAN+rVV10", "starting_structure": "a calculated one from the Alexandria database"}, "ground_state": {"method": "r²SCAN+rVV10", "program": "dft", "energy_above_hull_meV_per_atom": 68, "magnetic_order": "none"}, "notes_on_the_results": {"notes": ["Those differ slightly, which adds to the error of any difference between the runs, and can by itself fail a check.", "The field's first k-mesh was too coarse, so HSE06's response is from a finer one.", "Light that passes straight through the layers has indices of 3.192 and 3.334, which differ by 0.142.", "Where the gap without exact exchange is narrow or closed, as it is here, HSE06's electronic permittivity can be far off.", "The remaining notes are on the crystal's structure and ground state.", "Another structure of this formula, one from Alexandria in space group Cm, lies 26 meV per atom below the crystal."]}, "run_times": {"this_property": ["HSE06 single point (6 atoms, 60 k-points): 11 s on 16 vCPUs (Intel Xeon).", "HSE06 DFPT permittivity and Born charges with their ground state (6 atoms, 60 k-points): 11 min on 16 vCPUs (Intel Xeon).", "r²SCAN DFPT permittivity and Born charges with their ground state (6 atoms, 60 k-points): 33 s on 16 vCPUs (AMD EPYC).", "r²SCAN DFPT permittivity and Born charges with their ground state (6 atoms, 144 k-points, 972-point k-mesh for the density and further k-points of its own for the field's response): 62 s on 16 vCPUs (AMD EPYC).", "HSE06 DFPT permittivity and Born charges with their ground state (6 atoms, 225 k-points, further k-points of its own for the field's response): 5.1 min on 32 vCPUs (Intel Xeon).", "Together these used 6.1 vCPU-hours."]}}